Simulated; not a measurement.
{"formula": "NaMnAsO4", "space_group": "Pnma", "property": "effective masses", "method": {"name": "r²SCAN+U without spin–orbit coupling or phonons, as the bare bands' conductivity masses, averaged over each edge's carriers at 300 K", "program": "The DFT code and BoltzTraP2 26.3.1"}, "notes": ["A carrier's mass is the harmonic mean over directions.", "The distance to the next band is the least at one k-point, among the states within 0.1 eV of the edge.", "The moments are held in their order, which a real crystal may have lost at 300 K. Another order, even of nearly the same energy, can halve or double a heavy mass.", "These masses can depend strongly on the U, and with the same U two codes differed by a quarter in one of our tests. Real carriers in such a crystal may hop as small polarons, which are left out.", "Coordinates of k are in the reciprocal axes of the conventional cell.", "The remaining notes are on the crystal's structure and ground state.", "In our tests on oxides of divalent Mn or Ni, the gap in r²SCAN with a U was mostly too narrow, by up to 1.8 eV.", "r²SCAN+U can choose the wrong magnetic order, or give one to a crystal that really has none."], "caution": "Some of these results are doubtful; see the notes after them.", "values": {"electron_mass_mₑ": 0.44, "electron_masses_by_direction_mₑ": {"along c": 0.42, "along a": 0.45, "along b": 0.45}, "electron_density_of_states_mass_mₑ": 0.43, "effective_density_of_conduction_states_at_300_K_per_cm3": 7.1e+18, "conduction_bottom_at": "Γ", "distance_to_the_next_conduction_band_of_its_spin_eV": 1.26, "hole_mass_mₑ": 7.0, "hole_masses_by_direction_mₑ": {"along b": 3.1, "along a": 19, "along c": 21}, "hole_density_of_states_mass_mₑ": 9.5, "effective_density_of_valence_states_at_300_K_per_cm3": 7.4e+20, "valence_top_at": "zone-boundary point k = (0, 0.5, 0)", "distance_to_the_next_valence_band_of_its_spin_eV": 0.0}, "structure": {"cell": {"a": 10.846, "b": 6.384, "c": 5.165}, "sites": [["Na", "4a", 0, 0, 0], ["Mn", "4c", 0.2189, 0.25, 0.4929], ["As", "4c", 0.3963, 0.25, 0.9417], ["O", "4c", 0.0429, 0.25, 0.6718], ["O", "4c", 0.3902, 0.25, 0.2662], ["O", "8d", 0.1763, 0.5439, 0.2963]], "relaxed_in": "r²SCAN+U (U = 1.7 eV on Mn)", "starting_structure": "a measured one from the Crystallography Open Database"}, "ground_state": {"method": "r²SCAN+U", "program": "dft", "energy_above_hull_meV_per_atom": 0, "magnetic_order": "antiferromagnetic"}, "notes_on_the_results": {"on_the_method": {"known_error": "We have no test on magnets or on bands as narrow as its holes', whose masses depend strongly on the functional and the U, and whose real carriers often hop as small polarons."}}, "run_times": {"this_property": ["r²SCAN+U single point with band energies, 6 runs (28 atoms, 108 k-points, spin-polarised): from 38 s (bands at 29 k-points) to 3.6 min (bands at 320 k-points) on 16 vCPUs (AMD EPYC), summing to 11 min.", "BoltzTraP2, band interpolation and Boltzmann transport (28 atoms, 10 bands, 320 irreducible k-points): 16 s on 4 vCPUs (AMD EPYC).", "Together these used 3.1 vCPU-hours."]}}